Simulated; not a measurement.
{"formula": "BeSnP2", "space_group": "I-42d", "property": "point defect", "of": {"defect": "P on Sn's site"}, "method": {"name": "HSE06 supercell at one k-point, with the atoms held where r²SCAN left them after a search in PBEsol, and corrected for its size", "program": "VASP 6.6.1, with our DFT code for the band gap and the permittivities, and pydefect 0.10.1 for the correction", "known_error": "This sort of defect wasn't checked systematically, but donors' levels deeper than 0.1 eV were 0.3 eV from measured ones on average, and anion vacancies' 0.5 eV."}, "notes": ["Charges from +1 to −1 were calculated, in a supercell of 48 atoms whose images lie 10.1 Å apart. There, at one mean-value k-point, away from Γ, VASP relaxed ten defect structures with PBEsol, and then, with r²SCAN, the best at each charge that the defect held. A relaxation stops, often at its first step in the second functional, once it is predicted to gain under 4 meV more in the first or 8 meV in the second, and that gain is counted. One that runs out of steps may have up to 50 meV left. The size correction (after Kumagai and Oba) uses a static permittivity of 11.7 to 11.8 by axis.", "Only the nearest neighbours are listed, so longer bonds may be left out.", "The remaining notes are on the crystal's structure and ground state.", "The gap in r²SCAN is typically 20 to 30% too narrow, by our tests."], "caution": "Some of these results are doubtful; see the notes after them.", "structure": {"cell": {"a": 5.408, "c": 10.874}, "sites": [["Be", "4a", 0, 0, 0], ["Sn", "4b", 0, 0, 0.5], ["P", "8d", 0.1986, 0.25, 0.125]], "relaxed_in": "r²SCAN", "starting_structure": "a calculated one from the Materials Project"}, "values": {"host_band_gap_eV": 1.64, "stable_charges": [1, 0], "transition_levels": [{"charges": "+1/0", "above_valence_band_eV": null, "below_conduction_band_eV": null}]}, "ground_state": {"method": "r²SCAN", "program": "our DFT code", "energy_above_hull_meV_per_atom": 5, "magnetic_order": "none"}, "notes_on_the_results": {"notes": ["VASP then ran HSE06 on two of the defect's structures and on the perfect cell, with the atoms held. Those are the states that were stable in r²SCAN or might become so, and the hybrid hasn't tested any other charge. The valence-band top is the perfect cell's highest level, moved by r²SCAN's step from its k-point to the true top, and the gap of 1.6 eV is HSE06's by our DFT code. These values leave out spin–orbit coupling, which narrows the ground state's gap by 0.03 eV.", "A carrier is widely spread in the hybrid. In so small a cell its exchange with itself and the size correction then make its level too deep, so that isn't settled.", "As the Fermi level rises through the gap, the defect's charge goes from +1 to 0. (+1/0) isn't settled, and came out 1.29 eV above the valence-band top and 0.35 eV below the conduction-band bottom. No negative state was found to be stable in the gap.", "Counting from the valence-band top, the study from r²SCAN's energies, in the same gap, has (+1/0) at 1.31 eV.", "At a charge of +1, it has 4 P at 2.26 Å, where Sn had 4 P at 2.52 Å. At a charge of 0, with one unpaired electron and 52% of the atoms' spin on five P and one Sn, it has 4 P at 2.29 Å, where Sn had 4 P at 2.52 Å.", "At a charge of 0 a carrier has a wide orbital, which in so small a cell gains up to 0.14 eV too much by exchange with itself, so it may be bound that much less.", "At a charge of −1 the extra electrons spread widely from each of the search's usual starting structures that settled in PBEsol, whose conduction band lies too low. So three distorted starting structures were relaxed again at a k-point where that band lies 0.67 eV higher. The lowest structure that kept those electrons localised wasn't the best at that charge back at the usual k-point. A DX centre isn't ruled out."]}, "run_times": {"this_property": ["Our DFT code, r²SCAN single point (8 atoms, 75 k-points): 6 s on 4 vCPUs (Intel Xeon Platinum 8488C).", "Our DFT code, HSE06 single point with band energies (8 atoms, 5×5×5 k-mesh, bands at 3 k-points): 62 s on 16 vCPUs (AMD EPYC).", "Our DFT code, r²SCAN single point with band energies (8 atoms, 147 k-points, bands at 4 k-points): 7 s on 4 vCPUs (AMD EPYC).", "Our DFT code, r²SCAN DFPT Γ-point phonons, permittivity and Born charges with their ground state (8 atoms, 147 k-points, 8×8×8 k-mesh for the density and further k-points of its own for the field's response): 29 s on 16 vCPUs (AMD EPYC).", "pydefect, finite-size charge corrections, 12 runs: 2 to 3 s each on 4 vCPUs, summing to 27 s.", "Its runs, timed or not, include those on the perfect crystal, and the semilocal search for the defect's structures."]}}